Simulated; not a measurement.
{"material": "amorphous Al₈₉Ba₁₁ oxynitride with 43% N", "nominal_atomic_percent": {"Al": 40.65, "Ba": 5.02, "N": 23.36, "O": 30.96}, "how_its_cells_were_made": "The learned potential PET-MAD-S 1.6 cooled 6 melts of about 102 atoms (starting temperature 3600 to 3900 K) at 80 to 85 K/ps, with its pressure corrected to DFT's, to 45% of their starting temperature, and then to 300 K in a few ps. VASP, in r²SCAN+rVV10 without spin, then relaxed each glass's atoms and volume at 0 K. Springs kept the hot anions from pairing. So fast a quench leaves more disorder than a real glass has, and the composition may really crystallise or unmix.", "cell": "Number 3 of 6. One cell's values scatter about the glass's.", "atoms_in_the_cell": {"Al": 42, "Ba": 5, "N": 24, "O": 32}, "structure": {"method": "A learned potential's quench, last relaxed in r²SCAN+rVV10 by our DFT code.", "cubic_cell_side_angstrom": 10.796, "positions_angstrom": {"Al": [[1.8, 10.0, 6.22], [6.09, 6.65, 3.21], [7.31, 0.76, 0.49], [5.64, 5.83, 6.06], [5.38, 3.04, 6.95], [7.51, 8.98, 9.87], [10.51, 0.14, 5.08], [6.74, 3.79, 4.36], [2.47, 2.03, 5.73], [2.05, 0.6, 0.68], [4.68, 1.44, 4.51], [9.08, 8.01, 4.61], [0.74, 5.95, 1.45], [10.2, 9.05, 8.08], [4.31, 8.76, 5.0], [1.79, 3.83, 10.55], [3.66, 4.59, 4.91], [10.49, 2.59, 6.78], [0.49, 6.37, 9.22], [1.77, 4.38, 7.94], [8.01, 7.41, 7.46], [2.01, 2.87, 2.62], [10.08, 1.62, 1.44], [10.56, 6.16, 6.77], [2.85, 7.34, 7.08], [2.46, 0.1, 3.32], [5.12, 7.62, 8.34], [0.32, 8.97, 2.52], [2.39, 9.56, 9.01], [9.84, 3.38, 9.49], [6.48, 6.18, 10.77], [7.39, 2.04, 2.62], [8.76, 7.38, 1.58], [8.09, 4.52, 7.08], [1.48, 7.12, 4.52], [8.57, 4.33, 1.33], [7.73, 1.65, 5.74], [6.97, 9.68, 6.76], [7.01, 3.33, 9.63], [4.55, 4.73, 8.65], [8.56, 0.78, 8.53], [10.38, 9.81, 10.61]], "Ba": [[10.34, 4.21, 4.07], [3.41, 7.95, 0.84], [4.8, 0.6, 8.9], [4.66, 3.8, 1.41], [6.56, 9.87, 3.02]], "N": [[8.52, 0.81, 1.87], [3.26, 2.9, 4.17], [6.46, 1.75, 4.18], [7.07, 3.34, 6.15], [1.76, 9.86, 2.04], [5.48, 5.18, 4.27], [7.35, 6.05, 6.58], [7.4, 0.56, 7.17], [5.47, 3.14, 8.8], [9.78, 7.2, 8.13], [1.43, 3.05, 6.75], [1.82, 4.45, 1.56], [1.45, 6.19, 7.51], [9.57, 1.68, 5.44], [7.92, 7.45, 3.23], [1.57, 0.52, 4.94], [3.41, 8.14, 8.65], [6.72, 8.55, 8.26], [2.46, 8.4, 5.51], [4.35, 4.6, 6.73], [9.03, 9.94, 9.32], [7.92, 3.78, 2.93], [5.43, 6.15, 9.36], [0.45, 4.47, 9.38]], "O": [[6.15, 1.82, 1.3], [7.76, 7.45, 0.08], [0.2, 0.55, 0.36], [10.5, 6.92, 5.16], [0.88, 7.23, 2.8], [7.18, 4.51, 0.22], [0.69, 9.16, 9.33], [2.97, 4.47, 9.32], [3.01, 10.32, 10.44], [4.08, 10.61, 4.01], [2.87, 1.4, 2.11], [9.57, 3.12, 0.46], [0.35, 2.26, 2.68], [2.55, 10.63, 7.63], [9.84, 4.47, 6.62], [7.66, 1.66, 9.82], [6.56, 10.02, 0.11], [2.23, 2.17, 10.6], [4.89, 7.92, 3.57], [9.91, 8.72, 1.2], [10.11, 9.44, 3.99], [5.69, 9.6, 5.64], [4.65, 7.26, 6.51], [8.35, 8.65, 6.11], [1.07, 6.85, 10.79], [0.03, 9.87, 6.63], [5.67, 6.33, 1.52], [9.66, 5.77, 1.48], [9.9, 1.98, 8.37], [2.29, 5.61, 4.61], [8.35, 4.08, 8.78], [4.31, 1.73, 6.27]]}}, "density": {"method": "The volume that VASP's r²SCAN+rVV10 gave after the learned potential's quench.", "known_error": "It was 4% from the measured density (root mean square) in 45 oxide glasses and dense films.", "g_per_cm3": 3.52}, "thermal_conductivity": {"method": "Calculated by the harmonic theory of Allen and Feldman, in r²SCAN+rVV10 without spin, by our plane-wave PAW DFT code. That relaxed the cell's atoms again at its volume, to 0.003 eV/Å, and found its force constants by perturbation theory, at 500 eV and Γ. They were interpolated to 4×4×4 wavevectors, with the long-ranged forces of the Born charges. A mode's diffusivity sums its couplings to the others by the heat flux, and we gave that sum's delta function a Gaussian's standard deviation of 1.4 meV, which is four spacings of the lower half of the modes. The modes have Bose–Einstein statistics, and the structure is frozen at every temperature. Anharmonicity, the long free paths of sound waves, any electrons' heat and a film's interfaces are left out.", "known_error": "It usually reads low, and it failed its check on films. For about 55 bulk oxide glasses at room temperature, it gave a median 0.8 of the measured value, and 0.65 to 1.1 for eight in ten. About a quarter of those were measured as diffusivities, which we multiplied by our own heat capacities. For 19 oxide and nitride films the median was 0.8 too, but that range was 0.5 to 1.6, and it predicted the changes between one laboratory's films no better than assuming none. In–Zn and In–Ga–Zn oxides read 0.45 to 0.75, and no oxide of Hf or Zr could be checked. Other temperatures are nearly unchecked, and the cold values can be much lower still, as Si₃N₄'s was at 100 K.", "at_300_k_w_per_m_k": 1.16, "along_x_y_and_z_at_300_k_w_per_m_k": [1.09, 1.17, 1.22], "by_temperature_w_per_m_k": {"100 K": 0.44, "150 K": 0.707, "200 K": 0.907, "250 K": 1.05, "300 K": 1.16, "400 K": 1.29, "500 K": 1.37, "600 K": 1.42}}, "dielectric_response": {"method": "Perturbation theory in r²SCAN+rVV10 by our DFT code, on a shifted 2×2×2 mesh, with the ions' part from the harmonic modes at Γ. One soft mode can dominate that part in a cell.", "known_error": "These weren't themselves checked against measurements. In 356 oxide cells both constants were a median 2% above those of a method in VASP, whose static constant erred by about 25% against measured oxides. That one was 1.6 to 1.8 times too high for five of nine films with much La or Zr, and only 0.4 to 0.6 of the four highest measured constants, those of Nb₂O₅, SrTa₂O₆, LaLuO₃ and a bismuth borate.", "electronic_dielectric_constant": 3.54, "static_dielectric_constant": 12.0, "mean_born_charges_e": {"Al": 2.58, "Ba": 2.72, "N": -2.34, "O": -2.05}}, "run_times": ["r²SCAN+rVV10 relaxation, perturbation theory with a field and Allen–Feldman sums in our DFT code (103 atoms): 426 s on 16 vCPUs (AMD EPYC)."]}